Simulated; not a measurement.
{"formula": "GaP", "space_group": "F-43m", "property": "a first look at the phonon spectrum and its stability", "method": {"name": "harmonic phonons in a learned potential, starting from the crystal as relaxed in r²SCAN", "program": "the learned potential PET-MAD", "settings": {"potential": "PET-MAD"}, "run_in": "PET-MAD", "by_quantity": ["standard entropy: PET-MAD, harmonic, on a structure that the potential relaxed and DFT didn't, at 298 K", "heat capacity: PET-MAD, harmonic, at constant volume, on a structure that the potential relaxed and DFT didn't, at 298 K", "highest phonon at Γ without LO–TO splitting: PET-MAD, harmonic, on a structure that the potential relaxed and DFT didn't"], "in_general": "The potential, and not DFT, relaxes the crystal. Force constants come from moving each atom in a supercell. A potential has no electric fields or spins, so the LO–TO splitting is missing. In PET-MAD, 14 of 217 non-magnetic crystals known at room temperature have imaginary modes, and nine in ten of the stable ones' entropies lie within 8% of measured ones (CRC Handbook; Robie and Hemingway, 1995). The potential gives the forces, and no DFT is run. Our own scripts relax the crystal, and find the force constants and frequencies at the calculated wavevectors. phonopy interpolates, and the scripts sum over its modes."}, "notes": ["Harmonic phonons in the learned potential PET-MAD, which learned r²SCAN, from moving each atom in a supercell at least 18 Å across. The potential itself relaxed the crystal, to 20.22 Å³ per atom, and every value here is for that structure, which DFT didn't relax. The potential has no electric fields, so a polar insulator's LO–TO splitting is missing, and the top of its spectrum may be too low.", "Dispersion: every mode's frequency in cm⁻¹ along three lines from Γ, in the reciprocal axes of the conventional cell, up to the wave that doubles the primitive cell. A point with * is interpolated."], "values": {"has_no_imaginary_phonon_by_a_learned_potential": true, "lowest_optical_phonon_at_Γ_(negative_if_imaginary)_by_a_learned_potential_in_cm⁻¹": 349, "highest_phonon_at_Γ_without_the_LO_shift_by_a_learned_potential_in_cm⁻¹": 349, "lowest_phonon_among_the_waves_that_double_the_cell_(negative_if_imaginary)_by_a_learned_potential_in_cm⁻¹": 79, "most_imaginary_phonon_(negative_or_0_if_there_is_none)_by_a_learned_potential_in_cm⁻¹": 0, "top_of_the_phonon_spectrum_by_a_learned_potential_in_cm⁻¹": 389, "mean_phonon_frequency_by_a_learned_potential_in_cm⁻¹": 240, "ratio_of_the_lowest_phonon_gap's_upper_edge_to_its_lower_(1_if_there_is_no_gap)_by_a_learned_potential": 1.36, "zero-point_energy_by_a_learned_potential_in_meV_per_atom": 44.6, "vibrational_entropy_at_298_K_by_a_learned_potential_in_J/(K·mol_of_atoms)": 26.7, "harmonic_heat_capacity_at_298_K_by_a_learned_potential_in_J/(K·mol_of_atoms)": 21.9}, "structure": {"cell": {"a": 5.451}, "sites": [["Ga", "4a", 0, 0, 0], ["P", "4c", 0.25, 0.25, 0.25]], "relaxed_in": "r²SCAN", "starting_structure": "a measured one from the Crystallography Open Database"}, "notes_on_the_results": {"notes": ["Stability: no mode is imaginary at the wavevectors that were calculated, and the interpolation finds none between them, though it can miss a weak instability to a uniform strain.", "At Γ the optical modes are at 349 (×3) cm⁻¹. The whole spectrum's top is 389 cm⁻¹.", "On the zone's boundary, where a wave doubles the cell, the lowest mode at each point is 79 cm⁻¹ at L and 102 cm⁻¹ at X. The softest has 75% of its kinetic energy on Ga and 25% on P, and moves the atoms mostly across the wavevector. Ga moves furthest.", "Branches, with each element's share of their kinetic energy: 3 from 0 to 234 cm⁻¹ (83% Ga, 17% P); 3 from 319 to 389 cm⁻¹ (83% P, 17% Ga). The gap between them is 85 cm⁻¹ wide, and the frequency of its upper edge is 1.36 times that of its lower edge.", "The mean frequency is 240 cm⁻¹. By element it is 170 for Ga and 309 for P. At 298 K the root-mean-square displacement along one axis is 0.087 Å for Ga and 0.080 Å for P.", "The zero-point energy is 44.6 meV per atom, and the vibrational free energy, with it, is 5 meV per atom at 298 K, −107 at 600 K and −312 at 1000 K. At 298 K the entropy is 26.7 and the heat capacity at constant volume 21.9 J/(K·mol of atoms), which is 88% of 3R. These leave out anharmonicity, thermal expansion and any part of the electrons or spins.", "Along (ζ, 0, 0), ζ = 0: 0 (×3), 349 (×3); ζ = 1/4*: 60 (×2), 79, 348 (×2), 373; ζ = 1/2: 88 (×2), 157, 341 (×2), 379; ζ = 3/4*: 98 (×2), 212, 341 (×2), 364; ζ = 1: 102 (×2), 234, 341 (×2), 356.", "Along (ζ, ζ, 0), ζ = 0: as above; ζ = 1/4: 57, 78, 117, 343, 344, 387; ζ = 1/2: 92, 127, 183, 334, 337, 375; ζ = 3/4: 101, 134, 212, 327, 339, 372; ζ = 1: 102 (×2), 234, 341 (×2), 356.", "Along (ζ, ζ, ζ), ζ = 0: as above; ζ = 1/8*: 43 (×2), 79, 348 (×2), 372; ζ = 1/4*: 67 (×2), 148, 345 (×2), 381; ζ = 3/8*: 75 (×2), 204, 343 (×2), 362; ζ = 1/2: 79 (×2), 222, 342 (×2), 358."]}, "run_times": {"this_calculation": ["The learned potential PET-MAD, relaxation, and finite-displacement phonons in a supercell (256 atoms, 12 displacements): 19 s on 4 vCPUs (Intel Xeon).", "phonopy, phonon spectrum and thermal properties from given force constants (2 atoms): 1 s on 4 vCPUs (AMD EPYC).", "phonopy, phonon dispersion from given force constants (2 atoms): 2 s on 4 vCPUs (AMD EPYC).", "Together these used 88 vCPU-seconds."]}}